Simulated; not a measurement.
{"material": "amorphous Si₃₇B₃₅H₂₈ at 2.081 g/cm³", "nominal_atomic_percent": {"B": 35.0, "H": 28.0, "Si": 37.0}, "how_its_cells_were_made": "Learned potentials (NEPs) cooled 6 melts of about 124 atoms (starting temperature 2100 to 2300 K) at 4.6 to 20 K/ps, at the stated density. Of several coolings of each, the amorphous one of lowest energy was annealed by the learned potential PET-MAD. The amorphous ones were 6 from NEP89. VASP, in r²SCAN+rVV10 without spin, then relaxed each glass's atoms at 0 K. Springs hindered gas molecules from forming while it was hot. The density is an input. So fast a quench leaves far more dangling bonds than a real film has, and the composition may really crystallise or unmix.", "cell": "Number 1 of 6. One cell's values scatter about the glass's.", "atoms_in_the_cell": {"B": 43, "H": 35, "Si": 46}, "structure": {"method": "A learned potential's quench, last relaxed in r²SCAN+rVV10 by our DFT code.", "cubic_cell_side_angstrom": 11.266, "positions_angstrom": {"B": [[1.45, 0.3, 3.62], [3.56, 8.17, 9.44], [0.74, 1.17, 4.94], [4.32, 9.91, 7.28], [10.32, 1.12, 2.25], [2.24, 9.32, 9.27], [2.83, 10.98, 9.73], [6.83, 5.45, 0.64], [2.26, 1.73, 4.06], [4.48, 3.06, 11.24], [6.17, 2.67, 0.18], [9.96, 1.99, 3.67], [1.44, 2.75, 5.15], [1.92, 1.34, 2.27], [0.56, 4.13, 4.6], [8.85, 10.84, 8.24], [7.1, 4.05, 10.89], [4.4, 4.7, 10.55], [5.22, 7.8, 3.08], [4.78, 8.52, 8.27], [5.65, 3.58, 10.02], [5.11, 5.82, 0.43], [1.92, 3.47, 3.59], [10.63, 2.91, 2.13], [10.93, 2.64, 5.09], [8.62, 0.88, 7.22], [6.92, 3.78, 1.32], [5.43, 10.11, 8.62], [10.36, 3.67, 3.81], [1.22, 3.0, 1.94], [5.66, 4.89, 1.85], [0.44, 1.63, 1.32], [0.51, 0.2, 2.22], [8.87, 6.25, 6.8], [3.12, 8.66, 7.81], [5.25, 3.2, 1.56], [3.43, 9.54, 10.51], [0.47, 4.18, 2.88], [4.61, 10.77, 10.12], [5.02, 9.05, 9.94], [4.17, 4.46, 1.01], [10.92, 0.39, 3.71], [6.04, 5.31, 10.29]], "H": [[3.13, 4.66, 1.51], [8.33, 3.97, 10.67], [7.74, 4.2, 4.25], [3.66, 2.23, 10.98], [9.91, 3.43, 1.33], [7.83, 3.43, 2.0], [3.35, 7.07, 9.81], [0.61, 5.14, 5.24], [3.49, 5.61, 4.36], [6.06, 7.38, 2.35], [5.68, 5.27, 2.98], [5.41, 7.62, 7.84], [3.52, 5.04, 9.81], [6.28, 4.68, 7.38], [8.72, 6.27, 3.63], [8.8, 1.82, 3.92], [5.14, 0.18, 10.94], [10.3, 10.74, 4.15], [9.34, 0.71, 1.71], [0.46, 5.25, 2.35], [0.48, 1.55, 0.14], [5.65, 3.09, 8.93], [2.16, 0.49, 10.33], [9.42, 4.37, 3.94], [6.55, 10.45, 8.3], [6.34, 6.03, 9.39], [4.71, 6.94, 0.52], [2.96, 4.03, 3.5], [2.92, 1.09, 1.67], [1.73, 3.57, 0.95], [3.3, 3.12, 8.42], [9.54, 6.05, 5.81], [2.04, 2.97, 6.16], [6.59, 1.57, 0.08], [1.12, 9.02, 9.53]], "Si": [[2.8, 10.08, 4.03], [0.76, 6.62, 8.31], [9.85, 2.42, 6.78], [4.8, 9.99, 5.39], [10.47, 11.04, 9.54], [8.02, 7.08, 0.76], [4.03, 5.99, 5.8], [4.52, 9.57, 2.48], [3.41, 6.93, 3.15], [7.8, 9.05, 8.48], [1.87, 3.14, 8.82], [4.24, 0.47, 8.35], [9.9, 7.5, 8.03], [0.18, 4.43, 7.9], [0.1, 7.87, 2.86], [4.98, 1.91, 6.71], [4.05, 1.14, 4.7], [8.11, 3.05, 9.27], [8.4, 0.73, 9.9], [2.76, 9.15, 1.01], [1.81, 7.03, 1.42], [2.28, 7.25, 6.68], [8.61, 9.04, 4.99], [5.54, 1.95, 3.06], [7.45, 7.65, 6.44], [6.97, 10.66, 4.58], [2.38, 10.52, 7.65], [10.38, 3.17, 9.63], [5.48, 7.7, 5.07], [6.75, 3.19, 4.67], [0.34, 1.48, 8.44], [0.76, 6.42, 10.64], [7.13, 1.27, 5.99], [5.36, 4.15, 6.33], [0.55, 9.69, 1.49], [10.06, 9.57, 0.01], [10.01, 9.76, 6.94], [6.85, 8.67, 10.7], [8.9, 4.39, 7.54], [9.83, 7.35, 10.5], [0.55, 0.05, 6.57], [9.04, 7.59, 3.02], [7.81, 10.51, 0.44], [6.37, 11.11, 2.35], [1.77, 8.04, 4.52], [0.88, 4.06, 10.68]]}}, "density": {"method": "It's an input.", "g_per_cm3": 2.08}, "pressure": {"method": "The static pressure at that density, in r²SCAN+rVV10 by our DFT code.", "known_error": "It was within 1.5 GPa of VASP's in 19 films. It depends on the quench, and isn't a prediction of a deposited film's stress.", "gpa": 3.4}, "thermal_conductivity": {"method": "Calculated by the harmonic theory of Allen and Feldman, in r²SCAN+rVV10 without spin, by our plane-wave PAW DFT code. That relaxed the cell's atoms again at its volume, to 0.003 eV/Å, and found its force constants by perturbation theory, at 500 eV and the k-point (¼, ¼, ¼). They were interpolated to 4×4×4 wavevectors, with the long-ranged forces of the Born charges. A mode's diffusivity sums its couplings to the others by the heat flux, and we gave that sum's delta function a Gaussian's standard deviation of 1.6 meV, which is four spacings of the lower half of the modes. The modes have Bose–Einstein statistics, and the structure is frozen at every temperature. Anharmonicity, the long free paths of sound waves, any electrons' heat and a film's interfaces are left out.", "known_error": "It failed its check, and can read far too low. For 17 films of silicon nitride, silicon and carbon at room temperature, it gave a median 0.7 of the measured value, and 0.4 to 1.0 for eight in ten. It told them apart no better than one constant does. Hydrogenated silicon came out at a third of the measured value, and a bulk diamond-like carbon at under a tenth. Three carbon films read 0.8 to 1.5 at room temperature, and 0.4 to 0.9 at 100 K.", "at_300_k_w_per_m_k": 0.49, "along_x_y_and_z_at_300_k_w_per_m_k": [0.469, 0.462, 0.537], "by_temperature_w_per_m_k": {"100 K": 0.3, "150 K": 0.386, "200 K": 0.436, "250 K": 0.468, "300 K": 0.49, "400 K": 0.516, "500 K": 0.531, "600 K": 0.539}}, "dielectric_response": {"method": "Perturbation theory in r²SCAN+rVV10 by our DFT code, on a shifted 2×2×2 mesh, with the ions' part from the harmonic modes at Γ. One soft mode can dominate that part in a cell.", "known_error": "These weren't checked against measurements, and defect levels in a quenched cell's gap can inflate them. In 16 cells the electronic constant was a median 7% above that of a method in VASP, and the static one 11%.", "electronic_dielectric_constant": 12.3, "static_dielectric_constant": 15.3, "mean_born_charges_e": {"B": -0.22, "H": -0.4, "Si": 0.52}}, "run_times": ["r²SCAN+rVV10 relaxation, perturbation theory with a field and Allen–Feldman sums in our DFT code (124 atoms): 820 s on 16 vCPUs (AMD EPYC)."]}